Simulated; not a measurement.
{"material": "amorphous Ti₀.₉B₀.₁O₁.₉₅ on GaN", "family": "amorphous insulators on GaN and silicon carbide", "design": {"channel": "GaN", "host": "Ti", "guest": "B", "share": 0.1, "nitrogen": 0}, "what": "one periodic stack of amorphous Ti₀.₉B₀.₁O₁.₉₅ and GaN(0001), with two interfaces", "formula": "Ga120Ti34B4H18N120O83", "method": "Quenched from the melt with the learned potential PET-MAD, and partly relaxed in r²SCAN with the channel's inner planes held. The barriers use this stack's line-up, HSE06 edges for the channel, and dielectric-dependent PBE0 edges for the vibrating glass. The channel is two mirrored halves, whose backs are capped with hydrogen and face each other across a gap.", "check_against_measurements": {"summary": "Barriers for holes were compared with 18 photoemission values from three groups, mostly of simple oxides on GaN. A change of insulator within one group's values was 0.63 eV off, against 1.03 eV for predicting no change, but among the metal oxides alone it was hardly better than predicting no change. Barriers for electrons failed the same check (1.6 eV off, no better than no change), and oxynitrides, the interface's own dipole and the other properties are unchecked.", "properties": {"barrier for holes": {"bar": "missed, with an error in a change of 0.63 eV, where 0.5 was allowed and predicting no change gives 1.03", "least_change_taken_as_resolved": "0.65 eV"}}, "failed": {"barrier for electrons": "an error in a change of 1.63 eV, against a bar of 0.50 and 1.60 for predicting no change"}}, "known_limit": "Against 12 measured cases on GaN and SiC, ten of this method's conduction edges were within about 0.8 eV, as often high as low. MgO's was about 3 eV too low, and that of an oxide of Al and Ti 1.5 eV too high. So a change in the barrier for electrons between insulators was no better than predicting none.", "caveats": ["By our own rule, a cell is partly crystallised if its cations' strongest Bragg peak is over half a perfect crystal's. Glassy ones have 0.15 to 0.4 of it, and some lie between.", "The hybrid's gaps of these glasses can miss those of real films by about 2 eV either way. Silica's is 9.9 eV against a measured 8.9 (Afanas'ev and Stesmans, 2000), and MgO's barriers on GaN are 2.3 eV for holes and 0.1 for electrons, against a measured 1.2 and 2.8 (Supardan and colleagues, 2019)."], "against_photoemission": "This very pair wasn't compared. In the check's TiO₂ on GaN, the insulator's conduction edge over the channel's valence edge is 0.53 eV above one group's measured value, and the barrier for holes is 0.34 eV above one group's measured value. This design may miss by another amount.", "quench_ps": 13.8, "partly_crystallised": false, "strongest_bragg_peak_of_the_cations": 0.188, "barriers_ev": {"electrons": 0.303, "holes": 1.21}, "r2scan_gap_at_one_k_point_ev": 2.122, "largest_force_left_ev_angstrom": 0.059, "structure_from_learned_potential": {"lattice_angstrom": [[9.567, 5.524, 0.0], [-9.567, 5.524, 0.0], [0.0, 0.0, 45.086]], "sites_fractional": [["Ga", 0.989, 0.4964, 0.625], ["Ga", 0.1563, 0.8271, 0.6261], ["Ga", 0.9979, 0.0011, 0.6212], ["Ga", 0.162, 0.3355, 0.6216], ["Ga", 0.3319, 0.6785, 0.6204], ["Ga", 0.3245, 0.1652, 0.6199], ["Ga", 0.4939, 0.5037, 0.6207], ["Ga", 0.6692, 0.8325, 0.6201], ["Ga", 0.4849, 0.9825, 0.6209], ["Ga", 0.6457, 0.3208, 0.6255], ["Ga", 0.8242, 0.6603, 0.6234], ["Ga", 0.826, 0.1617, 0.6227], ["N", 0.1561, 0.6625, 0.6091], ["N", 0.3232, 0.9939, 0.609], ["N", 0.1603, 0.1684, 0.6064], ["N", 0.3268, 0.506, 0.6083], ["N", 0.5046, 0.8312, 0.6056], ["N", 0.4906, 0.3342, 0.6078], ["N", 0.6652, 0.6648, 0.6067], ["N", 0.8324, 0.001, 0.6068], ["N", 0.6544, 0.1577, 0.6102], ["N", 0.8186, 0.4887, 0.6101], ["N", 0.993, 0.8296, 0.6093], ["N", 0.9917, 0.3326, 0.6096], ["Ga", 0.1643, 0.666, 0.5654], ["Ga", 0.3312, 0.9984, 0.565], ["Ga", 0.1655, 0.1668, 0.564], ["Ga", 0.3326, 0.5008, 0.5647], ["Ga", 0.5012, 0.8331, 0.5632], ["Ga", 0.4998, 0.3338, 0.5647], ["Ga", 0.6674, 0.6667, 0.5641], ["Ga", 0.8337, 0.0005, 0.5643], ["Ga", 0.6654, 0.166, 0.5657], ["Ga", 0.8311, 0.4982, 0.566], ["Ga", 0.9992, 0.8326, 0.5656], ["Ga", 0.9988, 0.3337, 0.5655], ["N", 0.0, 0.5, 0.5505], ["N", 0.1667, 0.8333, 0.5505], ["N", 0.0, 0.0, 0.5505], ["N", 0.1667, 0.3333, 0.5505], ["N", 0.3333, 0.6667, 0.5505], ["N", 0.3333, 0.1667, 0.5505], ["N", 0.5, 0.5, 0.5505], ["N", 0.6667, 0.8333, 0.5505], ["N", 0.5, 0.0, 0.5505], ["N", 0.6667, 0.3333, 0.5505], ["N", 0.8333, 0.6667, 0.5505], ["N", 0.8333, 0.1667, 0.5505], ["Ga", 0.0, 0.5, 0.5071], ["Ga", 0.1667, 0.8333, 0.5071], ["Ga", 0.0, 0.0, 0.5071], ["Ga", 0.1667, 0.3333, 0.5071], ["Ga", 0.3333, 0.6667, 0.5071], ["Ga", 0.3333, 0.1667, 0.5071], ["Ga", 0.5, 0.5, 0.5071], ["Ga", 0.6667, 0.8333, 0.5071], ["Ga", 0.5, 0.0, 0.5071], ["Ga", 0.6667, 0.3333, 0.5071], ["Ga", 0.8333, 0.6667, 0.5071], ["Ga", 0.8333, 0.1667, 0.5071], ["N", 0.1667, 0.6667, 0.4929], ["N", 0.3333, 1.0, 0.4929], ["N", 0.1667, 0.1667, 0.4929], ["N", 0.3333, 0.5, 0.4929], ["N", 0.5, 0.8333, 0.4929], ["N", 0.5, 0.3333, 0.4929], ["N", 0.6667, 0.6667, 0.4929], ["N", 0.8333, 1.0, 0.4929], ["N", 0.6667, 0.1667, 0.4929], ["N", 0.8333, 0.5, 0.4929], ["N", 0.0, 0.8333, 0.4929], ["N", 1.0, 0.3333, 0.4929], ["Ga", 0.1667, 0.6667, 0.4495], ["Ga", 0.3333, 1.0, 0.4495], ["Ga", 0.1667, 0.1667, 0.4495], ["Ga", 0.3333, 0.5, 0.4495], ["Ga", 0.5, 0.8333, 0.4495], ["Ga", 0.5, 0.3333, 0.4495], ["Ga", 0.6667, 0.6667, 0.4495], ["Ga", 0.8333, 1.0, 0.4495], ["Ga", 0.6667, 0.1667, 0.4495], ["Ga", 0.8333, 0.5, 0.4495], ["Ga", 0.0, 0.8333, 0.4495], ["Ga", 1.0, 0.3333, 0.4495], ["N", 0.0, 0.5, 0.4353], ["N", 0.1667, 0.8333, 0.4353], ["N", 0.0, 0.0, 0.4353], ["N", 0.1667, 0.3333, 0.4353], ["N", 0.3333, 0.6667, 0.4353], ["N", 0.3333, 0.1667, 0.4353], ["N", 0.5, 0.5, 0.4353], ["N", 0.6667, 0.8333, 0.4353], ["N", 0.5, 0.0, 0.4353], ["N", 0.6667, 0.3333, 0.4353], ["N", 0.8333, 0.6667, 0.4353], ["N", 0.8333, 0.1667, 0.4353], ["Ga", 0.0, 0.5, 0.3919], ["Ga", 0.1667, 0.8333, 0.3919], ["Ga", 0.0, 0.0, 0.3919], ["Ga", 0.1667, 0.3333, 0.3919], ["Ga", 0.3333, 0.6667, 0.3919], ["Ga", 0.3333, 0.1667, 0.3919], ["Ga", 0.5, 0.5, 0.3919], ["Ga", 0.6667, 0.8333, 0.3919], ["Ga", 0.5, 0.0, 0.3919], ["Ga", 0.6667, 0.3333, 0.3919], ["Ga", 0.8333, 0.6667, 0.3919], ["Ga", 0.8333, 0.1667, 0.3919], ["N", 0.1667, 0.6667, 0.3777], ["N", 0.3333, 1.0, 0.3777], ["N", 0.1667, 0.1667, 0.3777], ["N", 0.3333, 0.5, 0.3777], ["N", 0.5, 0.8333, 0.3777], ["N", 0.5, 0.3333, 0.3777], ["N", 0.6667, 0.6667, 0.3777], ["N", 0.8333, 1.0, 0.3777], ["N", 0.6667, 0.1667, 0.3777], ["N", 0.8333, 0.5, 0.3777], ["N", 0.0, 0.8333, 0.3777], ["N", 1.0, 0.3333, 0.3777], ["H", 0.3333, 1.0, 0.3551], ["H", 0.1667, 0.1667, 0.3551], ["H", 0.3333, 0.5, 0.3551], ["H", 0.5, 0.8333, 0.3551], ["H", 0.6667, 0.6667, 0.3551], ["H", 0.6667, 0.1667, 0.3551], ["H", 0.8333, 0.5, 0.3551], ["H", 0.0, 0.8333, 0.3551], ["H", 1.0, 0.3333, 0.3551], ["Ga", 0.0027, 0.5, 0.9991], ["Ga", 0.1661, 0.8322, 0.0014], ["Ga", 0.0017, 0.9972, 0.0002], ["Ga", 0.168, 0.3297, 0.0002], ["Ga", 0.3348, 0.6663, 0.9998], ["Ga", 0.3326, 0.1647, 0.0009], ["Ga", 0.5031, 0.4968, 0.9969], ["Ga", 0.6543, 0.8194, 0.9991], ["Ga", 0.4981, 0.9977, 0.0031], ["Ga", 0.6662, 0.3323, 0.0004], ["Ga", 0.8367, 0.6662, 0.001], ["Ga", 0.8349, 0.1673, 0.9993], ["N", 0.1676, 0.6647, 0.014], ["N", 0.3308, 0.9984, 0.0158], ["N", 0.1656, 0.1632, 0.0154], ["N", 0.3366, 0.4989, 0.0127], ["N", 0.4979, 0.8307, 0.0156], ["N", 0.5002, 0.3307, 0.0145], ["N", 0.667, 0.6608, 0.014], ["N", 0.8277, 0.9933, 0.0113], ["N", 0.6683, 0.1657, 0.0142], ["N", 0.8353, 0.4981, 0.0142], ["N", 0.0013, 0.833, 0.0158], ["N", 0.0018, 0.3329, 0.0139], ["Ga", 0.167, 0.6663, 0.0573], ["Ga", 0.3325, 0.0001, 0.0582], ["Ga", 0.1667, 0.1661, 0.0579], ["Ga", 0.3346, 0.4999, 0.0566], ["Ga", 0.4998, 0.8325, 0.0581], ["Ga", 0.5001, 0.3335, 0.0573], ["Ga", 0.6663, 0.6652, 0.0571], ["Ga", 0.8323, 0.9987, 0.0564], ["Ga", 0.6674, 0.1671, 0.0576], ["Ga", 0.834, 0.4999, 0.0573], ["Ga", 0.0004, 0.8336, 0.0581], ["Ga", 0.0006, 0.3336, 0.0572], ["N", 0.0, 0.5, 0.0718], ["N", 0.1667, 0.8333, 0.0718], ["N", 0.0, 0.0, 0.0718], ["N", 0.1667, 0.3333, 0.0718], ["N", 0.3333, 0.6667, 0.0718], ["N", 0.3333, 0.1667, 0.0718], ["N", 0.5, 0.5, 0.0718], ["N", 0.6667, 0.8333, 0.0718], ["N", 0.5, 0.0, 0.0718], ["N", 0.6667, 0.3333, 0.0718], ["N", 0.8333, 0.6667, 0.0718], ["N", 0.8333, 0.1667, 0.0718], ["Ga", 0.0, 0.5, 0.1152], ["Ga", 0.1667, 0.8333, 0.1152], ["Ga", 0.0, 0.0, 0.1152], ["Ga", 0.1667, 0.3333, 0.1152], ["Ga", 0.3333, 0.6667, 0.1152], ["Ga", 0.3333, 0.1667, 0.1152], ["Ga", 0.5, 0.5, 0.1152], ["Ga", 0.6667, 0.8333, 0.1152], ["Ga", 0.5, 0.0, 0.1152], ["Ga", 0.6667, 0.3333, 0.1152], ["Ga", 0.8333, 0.6667, 0.1152], ["Ga", 0.8333, 0.1667, 0.1152], ["N", 0.1667, 0.6667, 0.1294], ["N", 0.3333, 1.0, 0.1294], ["N", 0.1667, 0.1667, 0.1294], ["N", 0.3333, 0.5, 0.1294], ["N", 0.5, 0.8333, 0.1294], ["N", 0.5, 0.3333, 0.1294], ["N", 0.6667, 0.6667, 0.1294], ["N", 0.8333, 1.0, 0.1294], ["N", 0.6667, 0.1667, 0.1294], ["N", 0.8333, 0.5, 0.1294], ["N", 0.0, 0.8333, 0.1294], ["N", 1.0, 0.3333, 0.1294], ["Ga", 0.1667, 0.6667, 0.1728], ["Ga", 0.3333, 1.0, 0.1728], ["Ga", 0.1667, 0.1667, 0.1728], ["Ga", 0.3333, 0.5, 0.1728], ["Ga", 0.5, 0.8333, 0.1728], ["Ga", 0.5, 0.3333, 0.1728], ["Ga", 0.6667, 0.6667, 0.1728], ["Ga", 0.8333, 1.0, 0.1728], ["Ga", 0.6667, 0.1667, 0.1728], ["Ga", 0.8333, 0.5, 0.1728], ["Ga", 0.0, 0.8333, 0.1728], ["Ga", 1.0, 0.3333, 0.1728], ["N", 0.0, 0.5, 0.187], ["N", 0.1667, 0.8333, 0.187], ["N", 0.0, 0.0, 0.187], ["N", 0.1667, 0.3333, 0.187], ["N", 0.3333, 0.6667, 0.187], ["N", 0.3333, 0.1667, 0.187], ["N", 0.5, 0.5, 0.187], ["N", 0.6667, 0.8333, 0.187], ["N", 0.5, 0.0, 0.187], ["N", 0.6667, 0.3333, 0.187], ["N", 0.8333, 0.6667, 0.187], ["N", 0.8333, 0.1667, 0.187], ["Ga", 0.0, 0.5, 0.2304], ["Ga", 0.1667, 0.8333, 0.2304], ["Ga", 0.0, 0.0, 0.2304], ["Ga", 0.1667, 0.3333, 0.2304], ["Ga", 0.3333, 0.6667, 0.2304], ["Ga", 0.3333, 0.1667, 0.2304], ["Ga", 0.5, 0.5, 0.2304], ["Ga", 0.6667, 0.8333, 0.2304], ["Ga", 0.5, 0.0, 0.2304], ["Ga", 0.6667, 0.3333, 0.2304], ["Ga", 0.8333, 0.6667, 0.2304], ["Ga", 0.8333, 0.1667, 0.2304], ["N", 0.1667, 0.6667, 0.2446], ["N", 0.3333, 1.0, 0.2446], ["N", 0.1667, 0.1667, 0.2446], ["N", 0.3333, 0.5, 0.2446], ["N", 0.5, 0.8333, 0.2446], ["N", 0.5, 0.3333, 0.2446], ["N", 0.6667, 0.6667, 0.2446], ["N", 0.8333, 1.0, 0.2446], ["N", 0.6667, 0.1667, 0.2446], ["N", 0.8333, 0.5, 0.2446], ["N", 0.0, 0.8333, 0.2446], ["N", 1.0, 0.3333, 0.2446], ["H", 0.3333, 1.0, 0.2672], ["H", 0.1667, 0.1667, 0.2672], ["H", 0.3333, 0.5, 0.2672], ["H", 0.5, 0.8333, 0.2672], ["H", 0.6667, 0.6667, 0.2672], ["H", 0.6667, 0.1667, 0.2672], ["H", 0.8333, 0.5, 0.2672], ["H", 0.0, 0.8333, 0.2672], ["H", 1.0, 0.3333, 0.2672], ["Ti", 0.9283, 0.171, 0.7414], ["Ti", 0.6387, 0.4222, 0.7375], ["Ti", 0.3784, 0.6764, 0.8189], ["O", 0.8504, 0.2059, 0.9586], ["O", 0.0268, 0.9948, 0.9594], ["Ti", 0.8402, 0.0003, 0.6819], ["O", 0.6227, 0.6123, 0.8806], ["O", 0.3347, 0.1513, 0.9598], ["Ti", 0.567, 0.1801, 0.8839], ["O", 0.464, 0.9734, 0.9636], ["O", 0.5195, 0.1761, 0.8047], ["O", 0.8304, 0.5307, 0.7232], ["O", 0.2809, 0.8956, 0.7731], ["O", 0.9053, 0.3661, 0.7971], ["Ti", 0.4554, 0.9992, 0.7892], ["O", 0.1593, 0.1441, 0.8559], ["O", 0.4718, 0.8853, 0.8157], ["O", 0.5642, 0.2603, 0.6626], ["O", 0.6088, 0.6912, 0.7667], ["O", 0.1683, 0.121, 0.7658], ["O", 0.5035, 0.4464, 0.958], ["Ti", 0.7475, 0.8367, 0.7395], ["O", 0.59, 0.3646, 0.8921], ["O", 0.2397, 0.3287, 0.8063], ["O", 0.4672, 0.576, 0.8131], ["O", 0.1833, 0.5607, 0.9038], ["O", 0.5129, 0.5586, 0.6597], ["O", 0.5916, 0.5103, 0.7127], ["O", 0.7483, 0.8994, 0.8668], ["O", 0.5609, 0.9973, 0.6923], ["O", 0.3136, 0.8366, 0.9149], ["Ti", 0.4234, 0.1869, 0.6902], ["Ti", 0.9632, 0.6458, 0.6861], ["O", 0.1825, 0.3377, 0.6622], ["Ti", 0.435, 0.6466, 0.7457], ["O", 0.0186, 0.1542, 0.7101], ["Ti", 0.343, 0.9814, 0.9399], ["Ti", 0.624, 0.9348, 0.8474], ["O", 0.0498, 0.3244, 0.7647], ["Ti", 0.2893, 0.3134, 0.769], ["O", 0.479, 0.3795, 0.7697], ["Ti", 0.6928, 0.7946, 0.8999], ["O", 0.8563, 0.8099, 0.9104], ["O", 0.3171, 0.2495, 0.7096], ["O", 0.0078, 0.1517, 0.9124], ["B", 0.5842, 0.2813, 0.8245], ["O", 0.3227, 0.4672, 0.744], ["B", 0.0047, 0.4127, 0.7752], ["O", 0.1658, 0.2906, 0.9611], ["O", 0.6847, 0.3423, 0.9591], ["O", 0.738, 0.5153, 0.7735], ["B", 0.9276, 0.6088, 0.8946], ["O", 0.9689, 0.9234, 0.8158], ["O", 0.3317, 0.9978, 0.7], ["Ti", 0.6476, 0.661, 0.6846], ["B", 0.4596, 0.6953, 0.9452], ["Ti", 0.6732, 0.5088, 0.863], ["O", 0.7743, 0.2316, 0.9065], ["Ti", 0.9176, 0.6327, 0.7585], ["O", 0.8208, 0.2499, 0.7335], ["Ti", 0.991, 0.8314, 0.9367], ["O", 0.5577, 0.3897, 0.8282], ["O", 0.008, 0.5077, 0.9574], ["O", 0.8754, 0.0094, 0.7666], ["O", 0.8211, 0.1295, 0.663], ["O", 0.5942, 0.0315, 0.8733], ["Ti", 0.8429, 0.258, 0.83], ["Ti", 0.602, 0.55, 0.798], ["Ti", 0.2129, 0.0282, 0.8725], ["O", 0.9726, 0.5135, 0.666], ["O", 0.1156, 0.8648, 0.853], ["Ti", 0.2118, 0.7285, 0.7529], ["O", 0.0773, 0.7286, 0.7284], ["O", 0.8808, 0.6194, 0.8667], ["O", 0.8756, 0.7025, 0.9616], ["O", 0.7582, 0.0052, 0.7213], ["O", 0.4002, 0.1062, 0.8644], ["Ti", 0.1694, 0.1976, 0.6827], ["O", 0.7456, 0.0795, 0.8209], ["O", 0.5681, 0.7281, 0.9639], ["O", 0.5687, 0.2365, 0.724], ["O", 0.6907, 0.2913, 0.8439], ["O", 0.2329, 0.578, 0.8412], ["O", 0.7446, 0.6438, 0.8251], ["O", 0.5698, 0.7351, 0.7152], ["O", 0.3289, 0.6651, 0.9575], ["Ti", 0.8352, 0.3693, 0.9386], ["O", 0.1675, 0.8306, 0.9597], ["Ti", 0.3349, 0.5963, 0.8805], ["O", 0.0999, 0.7896, 0.6658], ["Ti", 0.1549, 0.1674, 0.9347], ["O", 0.0059, 0.0299, 0.6624], ["O", 0.4876, 0.1408, 0.92], ["Ti", 0.9554, 0.7596, 0.8306], ["O", 0.0393, 0.7121, 0.9096], ["O", 0.0033, 0.7045, 0.7981], ["O", 0.9988, 0.2862, 0.8483], ["O", 0.7021, 0.8405, 0.6608], ["O", 0.5649, 0.015, 0.7582], ["Ti", 0.38, 0.8718, 0.6911], ["Ti", 0.1775, 0.6758, 0.9306], ["O", 0.3314, 0.7366, 0.7225], ["Ti", 0.4741, 0.313, 0.932], ["O", 0.32, 0.2783, 0.9133], ["Ti", 0.8348, 0.117, 0.9224], ["O", 0.8522, 0.4872, 0.9089], ["O", 0.8248, 0.8217, 0.7064], ["O", 0.7083, 0.9383, 0.9248], ["O", 0.3684, 0.8259, 0.6515], ["O", 0.0502, 0.5442, 0.7638], ["O", 0.2846, 0.1463, 0.6598], ["O", 0.8971, 0.795, 0.7576], ["O", 0.4784, 0.743, 0.8568], ["O", 0.4732, 0.6825, 0.9151], ["Ti", 0.6447, 0.1123, 0.7248], ["O", 0.3089, 0.4296, 0.8712], ["Ti", 0.0074, 0.9642, 0.778], ["Ti", 0.176, 0.307, 0.8449], ["O", 0.1717, 0.9975, 0.913], ["O", 0.8041, 0.6405, 0.6654], ["O", 0.3341, 0.6796, 0.7768]]}, "structure_after_r2scan": {"lattice_angstrom": [[9.567, 5.524, 0.0], [-9.567, 5.524, 0.0], [0.0, 0.0, 45.086]], "sites_fractional": [["Ga", 0.994, 0.499, 0.6249], ["Ga", 0.1602, 0.8295, 0.6258], ["Ga", 0.0024, 0.0034, 0.621], ["Ga", 0.1668, 0.3373, 0.6214], ["Ga", 0.3364, 0.6813, 0.6209], ["Ga", 0.3295, 0.1669, 0.6196], ["Ga", 0.4981, 0.5065, 0.6213], ["Ga", 0.674, 0.8349, 0.6201], ["Ga", 0.4897, 0.9854, 0.621], ["Ga", 0.6519, 0.3247, 0.6252], ["Ga", 0.8289, 0.6627, 0.6234], ["Ga", 0.8306, 0.1641, 0.6226], ["N", 0.1609, 0.6651, 0.6091], ["N", 0.3274, 0.9954, 0.6088], ["N", 0.1653, 0.1705, 0.6063], ["N", 0.3313, 0.5087, 0.6084], ["N", 0.5087, 0.8335, 0.6057], ["N", 0.4952, 0.3371, 0.6079], ["N", 0.6692, 0.6668, 0.6068], ["N", 0.8367, 0.0034, 0.6066], ["N", 0.659, 0.1601, 0.61], ["N", 0.8241, 0.4918, 0.6099], ["N", 0.9965, 0.8316, 0.6091], ["N", 0.9966, 0.335, 0.6095], ["Ga", 0.165, 0.6663, 0.5654], ["Ga", 0.3316, 0.9985, 0.565], ["Ga", 0.166, 0.1671, 0.5639], ["Ga", 0.3333, 0.5013, 0.5648], ["Ga", 0.5016, 0.8333, 0.5633], ["Ga", 0.5003, 0.3344, 0.5648], ["Ga", 0.6678, 0.6668, 0.5643], ["Ga", 0.8341, 0.0007, 0.5642], ["Ga", 0.6658, 0.1662, 0.5656], ["Ga", 0.8317, 0.4987, 0.566], ["Ga", 0.9994, 0.8327, 0.5655], ["Ga", 0.9994, 0.334, 0.5655], ["N", 0.0, 0.5, 0.5505], ["N", 0.1667, 0.8333, 0.5505], ["N", 0.0, 0.0, 0.5505], ["N", 0.1667, 0.3333, 0.5505], ["N", 0.3333, 0.6667, 0.5505], ["N", 0.3333, 0.1667, 0.5505], ["N", 0.5, 0.5, 0.5505], ["N", 0.6667, 0.8333, 0.5505], ["N", 0.5, 0.0, 0.5505], ["N", 0.6667, 0.3333, 0.5505], ["N", 0.8333, 0.6667, 0.5505], ["N", 0.8333, 0.1667, 0.5505], ["Ga", 0.0, 0.5, 0.5071], ["Ga", 0.1667, 0.8333, 0.5071], ["Ga", 0.0, 0.0, 0.5071], ["Ga", 0.1667, 0.3333, 0.5071], ["Ga", 0.3333, 0.6667, 0.5071], ["Ga", 0.3333, 0.1667, 0.5071], ["Ga", 0.5, 0.5, 0.5071], ["Ga", 0.6667, 0.8333, 0.5071], ["Ga", 0.5, 0.0, 0.5071], ["Ga", 0.6667, 0.3333, 0.5071], ["Ga", 0.8333, 0.6667, 0.5071], ["Ga", 0.8333, 0.1667, 0.5071], ["N", 0.1667, 0.6667, 0.4929], ["N", 0.3333, 1.0, 0.4929], ["N", 0.1667, 0.1667, 0.4929], ["N", 0.3333, 0.5, 0.4929], ["N", 0.5, 0.8333, 0.4929], ["N", 0.5, 0.3333, 0.4929], ["N", 0.6667, 0.6667, 0.4929], ["N", 0.8333, 1.0, 0.4929], ["N", 0.6667, 0.1667, 0.4929], ["N", 0.8333, 0.5, 0.4929], ["N", 0.0, 0.8333, 0.4929], ["N", 1.0, 0.3333, 0.4929], ["Ga", 0.1667, 0.6667, 0.4495], ["Ga", 0.3333, 1.0, 0.4495], ["Ga", 0.1667, 0.1667, 0.4495], ["Ga", 0.3333, 0.5, 0.4495], ["Ga", 0.5, 0.8333, 0.4495], ["Ga", 0.5, 0.3333, 0.4495], ["Ga", 0.6667, 0.6667, 0.4495], ["Ga", 0.8333, 1.0, 0.4495], ["Ga", 0.6667, 0.1667, 0.4495], ["Ga", 0.8333, 0.5, 0.4495], ["Ga", 0.0, 0.8333, 0.4495], ["Ga", 1.0, 0.3333, 0.4495], ["N", 0.0, 0.5, 0.4353], ["N", 0.1667, 0.8333, 0.4353], ["N", 0.0, 0.0, 0.4353], ["N", 0.1667, 0.3333, 0.4353], ["N", 0.3333, 0.6667, 0.4353], ["N", 0.3333, 0.1667, 0.4353], ["N", 0.5, 0.5, 0.4353], ["N", 0.6667, 0.8333, 0.4353], ["N", 0.5, 0.0, 0.4353], ["N", 0.6667, 0.3333, 0.4353], ["N", 0.8333, 0.6667, 0.4353], ["N", 0.8333, 0.1667, 0.4353], ["Ga", 0.0, 0.5, 0.3919], ["Ga", 0.1667, 0.8333, 0.3919], ["Ga", 0.0, 0.0, 0.3919], ["Ga", 0.1667, 0.3333, 0.3919], ["Ga", 0.3333, 0.6667, 0.3919], ["Ga", 0.3333, 0.1667, 0.3919], ["Ga", 0.5, 0.5, 0.3919], ["Ga", 0.6667, 0.8333, 0.3919], ["Ga", 0.5, 0.0, 0.3919], ["Ga", 0.6667, 0.3333, 0.3919], ["Ga", 0.8333, 0.6667, 0.3919], ["Ga", 0.8333, 0.1667, 0.3919], ["N", 0.1667, 0.6667, 0.3777], ["N", 0.3333, 1.0, 0.3777], ["N", 0.1667, 0.1667, 0.3777], ["N", 0.3333, 0.5, 0.3777], ["N", 0.5, 0.8333, 0.3777], ["N", 0.5, 0.3333, 0.3777], ["N", 0.6667, 0.6667, 0.3777], ["N", 0.8333, 1.0, 0.3777], ["N", 0.6667, 0.1667, 0.3777], ["N", 0.8333, 0.5, 0.3777], ["N", 0.0, 0.8333, 0.3777], ["N", 1.0, 0.3333, 0.3777], ["H", 0.3333, 1.0, 0.3551], ["H", 0.1667, 0.1667, 0.3551], ["H", 0.3333, 0.5, 0.3551], ["H", 0.5, 0.8333, 0.3551], ["H", 0.6667, 0.6667, 0.3551], ["H", 0.6667, 0.1667, 0.3551], ["H", 0.8333, 0.5, 0.3551], ["H", 0.0, 0.8333, 0.3551], ["H", 1.0, 0.3333, 0.3551], ["Ga", 0.0049, 0.5023, 0.9989], ["Ga", 0.1684, 0.8349, 0.0012], ["Ga", 0.0042, 0.0002, 0.0001], ["Ga", 0.1702, 0.3322, 0.0003], ["Ga", 0.3371, 0.6686, 0.9996], ["Ga", 0.3352, 0.1671, 0.0011], ["Ga", 0.5046, 0.4981, 0.9974], ["Ga", 0.6572, 0.823, 0.9989], ["Ga", 0.5009, 0.0001, 0.0032], ["Ga", 0.6683, 0.3346, 0.0005], ["Ga", 0.839, 0.6695, 0.0008], ["Ga", 0.8368, 0.1705, 0.9993], ["N", 0.17, 0.6673, 0.0137], ["N", 0.3333, 0.0006, 0.0157], ["N", 0.1682, 0.1656, 0.0153], ["N", 0.3387, 0.5017, 0.0128], ["N", 0.4999, 0.8325, 0.0154], ["N", 0.5023, 0.3329, 0.0146], ["N", 0.6689, 0.6636, 0.0138], ["N", 0.8303, 0.9966, 0.0111], ["N", 0.6705, 0.1685, 0.0143], ["N", 0.8377, 0.501, 0.0139], ["N", 0.0039, 0.836, 0.0156], ["N", 0.0042, 0.3356, 0.0139], ["Ga", 0.1671, 0.6665, 0.0573], ["Ga", 0.3327, 0.0003, 0.0582], ["Ga", 0.167, 0.1664, 0.0579], ["Ga", 0.3347, 0.5003, 0.0567], ["Ga", 0.4998, 0.8327, 0.058], ["Ga", 0.5003, 0.3337, 0.0575], ["Ga", 0.6665, 0.6656, 0.057], ["Ga", 0.8325, 0.9992, 0.0564], ["Ga", 0.6676, 0.1675, 0.0576], ["Ga", 0.8342, 0.5004, 0.0573], ["Ga", 0.0006, 0.8339, 0.0581], ["Ga", 0.0009, 0.3341, 0.0572], ["N", 0.0, 0.5, 0.0718], ["N", 0.1667, 0.8333, 0.0718], ["N", 0.0, 0.0, 0.0718], ["N", 0.1667, 0.3333, 0.0718], ["N", 0.3333, 0.6667, 0.0718], ["N", 0.3333, 0.1667, 0.0718], ["N", 0.5, 0.5, 0.0718], ["N", 0.6667, 0.8333, 0.0718], ["N", 0.5, 0.0, 0.0718], ["N", 0.6667, 0.3333, 0.0718], ["N", 0.8333, 0.6667, 0.0718], ["N", 0.8333, 0.1667, 0.0718], ["Ga", 0.0, 0.5, 0.1152], ["Ga", 0.1667, 0.8333, 0.1152], ["Ga", 0.0, 0.0, 0.1152], ["Ga", 0.1667, 0.3333, 0.1152], ["Ga", 0.3333, 0.6667, 0.1152], ["Ga", 0.3333, 0.1667, 0.1152], ["Ga", 0.5, 0.5, 0.1152], ["Ga", 0.6667, 0.8333, 0.1152], ["Ga", 0.5, 0.0, 0.1152], ["Ga", 0.6667, 0.3333, 0.1152], ["Ga", 0.8333, 0.6667, 0.1152], ["Ga", 0.8333, 0.1667, 0.1152], ["N", 0.1667, 0.6667, 0.1294], ["N", 0.3333, 1.0, 0.1294], ["N", 0.1667, 0.1667, 0.1294], ["N", 0.3333, 0.5, 0.1294], ["N", 0.5, 0.8333, 0.1294], ["N", 0.5, 0.3333, 0.1294], ["N", 0.6667, 0.6667, 0.1294], ["N", 0.8333, 1.0, 0.1294], ["N", 0.6667, 0.1667, 0.1294], ["N", 0.8333, 0.5, 0.1294], ["N", 0.0, 0.8333, 0.1294], ["N", 1.0, 0.3333, 0.1294], ["Ga", 0.1667, 0.6667, 0.1728], ["Ga", 0.3333, 1.0, 0.1728], ["Ga", 0.1667, 0.1667, 0.1728], ["Ga", 0.3333, 0.5, 0.1728], ["Ga", 0.5, 0.8333, 0.1728], ["Ga", 0.5, 0.3333, 0.1728], ["Ga", 0.6667, 0.6667, 0.1728], ["Ga", 0.8333, 1.0, 0.1728], ["Ga", 0.6667, 0.1667, 0.1728], ["Ga", 0.8333, 0.5, 0.1728], ["Ga", 0.0, 0.8333, 0.1728], ["Ga", 1.0, 0.3333, 0.1728], ["N", 0.0, 0.5, 0.187], ["N", 0.1667, 0.8333, 0.187], ["N", 0.0, 0.0, 0.187], ["N", 0.1667, 0.3333, 0.187], ["N", 0.3333, 0.6667, 0.187], ["N", 0.3333, 0.1667, 0.187], ["N", 0.5, 0.5, 0.187], ["N", 0.6667, 0.8333, 0.187], ["N", 0.5, 0.0, 0.187], ["N", 0.6667, 0.3333, 0.187], ["N", 0.8333, 0.6667, 0.187], ["N", 0.8333, 0.1667, 0.187], ["Ga", 0.0, 0.5, 0.2304], ["Ga", 0.1667, 0.8333, 0.2304], ["Ga", 0.0, 0.0, 0.2304], ["Ga", 0.1667, 0.3333, 0.2304], ["Ga", 0.3333, 0.6667, 0.2304], ["Ga", 0.3333, 0.1667, 0.2304], ["Ga", 0.5, 0.5, 0.2304], ["Ga", 0.6667, 0.8333, 0.2304], ["Ga", 0.5, 0.0, 0.2304], ["Ga", 0.6667, 0.3333, 0.2304], ["Ga", 0.8333, 0.6667, 0.2304], ["Ga", 0.8333, 0.1667, 0.2304], ["N", 0.1667, 0.6667, 0.2446], ["N", 0.3333, 1.0, 0.2446], ["N", 0.1667, 0.1667, 0.2446], ["N", 0.3333, 0.5, 0.2446], ["N", 0.5, 0.8333, 0.2446], ["N", 0.5, 0.3333, 0.2446], ["N", 0.6667, 0.6667, 0.2446], ["N", 0.8333, 1.0, 0.2446], ["N", 0.6667, 0.1667, 0.2446], ["N", 0.8333, 0.5, 0.2446], ["N", 0.0, 0.8333, 0.2446], ["N", 1.0, 0.3333, 0.2446], ["H", 0.3333, 1.0, 0.2672], ["H", 0.1667, 0.1667, 0.2672], ["H", 0.3333, 0.5, 0.2672], ["H", 0.5, 0.8333, 0.2672], ["H", 0.6667, 0.6667, 0.2672], ["H", 0.6667, 0.1667, 0.2672], ["H", 0.8333, 0.5, 0.2672], ["H", 0.0, 0.8333, 0.2672], ["H", 1.0, 0.3333, 0.2672], ["Ti", 0.9466, 0.1787, 0.7411], ["Ti", 0.6513, 0.4319, 0.7379], ["Ti", 0.3913, 0.6886, 0.8188], ["O", 0.8527, 0.2141, 0.9588], ["O", 0.0331, 0.0019, 0.9593], ["Ti", 0.8524, 0.0068, 0.6816], ["O", 0.6311, 0.6217, 0.8801], ["O", 0.342, 0.158, 0.9598], ["Ti", 0.5716, 0.188, 0.8827], ["O", 0.4735, 0.9833, 0.9634], ["O", 0.5346, 0.1893, 0.803], ["O", 0.8429, 0.5383, 0.7235], ["O", 0.2963, 0.9071, 0.7721], ["O", 0.9173, 0.3684, 0.7955], ["Ti", 0.4713, 0.0115, 0.7879], ["O", 0.1718, 0.1567, 0.8559], ["O", 0.4876, 0.899, 0.8147], ["O", 0.5777, 0.2691, 0.6627], ["O", 0.6264, 0.7012, 0.7657], ["O", 0.1834, 0.135, 0.7659], ["O", 0.5071, 0.4546, 0.9579], ["Ti", 0.765, 0.8459, 0.7393], ["O", 0.5911, 0.3687, 0.8905], ["O", 0.2559, 0.3451, 0.8069], ["O", 0.4861, 0.5949, 0.8129], ["O", 0.189, 0.5722, 0.9027], ["O", 0.5198, 0.5645, 0.66], ["O", 0.6055, 0.5196, 0.7127], ["O", 0.7541, 0.9007, 0.8653], ["O", 0.5772, 0.0114, 0.6916], ["O", 0.3217, 0.848, 0.9146], ["Ti", 0.437, 0.194, 0.6902], ["Ti", 0.9715, 0.6501, 0.6861], ["O", 0.1929, 0.3414, 0.6617], ["Ti", 0.4521, 0.6571, 0.7453], ["O", 0.0333, 0.158, 0.7097], ["Ti", 0.3527, 0.9933, 0.9403], ["Ti", 0.6377, 0.9477, 0.8466], ["O", 0.0692, 0.3341, 0.764], ["Ti", 0.3014, 0.3271, 0.7696], ["O", 0.4924, 0.393, 0.7697], ["Ti", 0.7004, 0.8052, 0.8998], ["O", 0.8637, 0.8193, 0.9102], ["O", 0.3319, 0.2586, 0.7086], ["O", 0.0167, 0.1628, 0.9122], ["B", 0.5979, 0.2925, 0.8234], ["O", 0.3384, 0.4783, 0.7432], ["B", 0.0213, 0.4203, 0.7746], ["O", 0.1729, 0.2986, 0.961], ["O", 0.6826, 0.3439, 0.9591], ["O", 0.7524, 0.5274, 0.7735], ["B", 0.9298, 0.6197, 0.8957], ["O", 0.984, 0.9331, 0.8154], ["O", 0.3436, 0.0042, 0.7001], ["Ti", 0.6576, 0.6678, 0.6845], ["B", 0.4682, 0.7073, 0.9447], ["Ti", 0.6836, 0.5187, 0.8633], ["O", 0.7948, 0.2565, 0.9062], ["Ti", 0.9339, 0.6423, 0.7585], ["O", 0.8413, 0.2601, 0.7324], ["Ti", 0.9973, 0.8392, 0.9369], ["O", 0.5705, 0.4004, 0.8276], ["O", 0.0108, 0.5137, 0.9571], ["O", 0.8915, 0.0176, 0.7661], ["O", 0.833, 0.1359, 0.6627], ["O", 0.6172, 0.0501, 0.8728], ["Ti", 0.8548, 0.267, 0.8293], ["Ti", 0.6157, 0.559, 0.798], ["Ti", 0.2204, 0.0368, 0.8726], ["O", 0.9792, 0.517, 0.6658], ["O", 0.1243, 0.8731, 0.8538], ["Ti", 0.2281, 0.738, 0.7526], ["O", 0.0909, 0.7343, 0.7281], ["O", 0.8913, 0.6262, 0.8667], ["O", 0.8816, 0.7096, 0.9616], ["O", 0.7739, 0.0136, 0.7209], ["O", 0.4073, 0.1098, 0.8631], ["Ti", 0.1824, 0.2021, 0.6821], ["O", 0.7621, 0.0888, 0.8199], ["O", 0.5808, 0.7457, 0.9623], ["O", 0.5848, 0.2468, 0.7239], ["O", 0.7013, 0.2995, 0.8429], ["O", 0.243, 0.5819, 0.8401], ["O", 0.759, 0.6539, 0.825], ["O", 0.5845, 0.7458, 0.7143], ["O", 0.3367, 0.6741, 0.9572], ["Ti", 0.8379, 0.383, 0.9387], ["O", 0.1754, 0.8395, 0.9596], ["Ti", 0.3414, 0.607, 0.8803], ["O", 0.1048, 0.7936, 0.6654], ["Ti", 0.1614, 0.1754, 0.9346], ["O", 0.0169, 0.0347, 0.6619], ["O", 0.4952, 0.1485, 0.9192], ["Ti", 0.9659, 0.7674, 0.8307], ["O", 0.047, 0.72, 0.9098], ["O", 0.0159, 0.7122, 0.7984], ["O", 0.0101, 0.2973, 0.8481], ["O", 0.7138, 0.8468, 0.6604], ["O", 0.5826, 0.0261, 0.7574], ["Ti", 0.3973, 0.8821, 0.6913], ["Ti", 0.1876, 0.6885, 0.9303], ["O", 0.3472, 0.7468, 0.7223], ["Ti", 0.4817, 0.3216, 0.9321], ["O", 0.3274, 0.2848, 0.9134], ["Ti", 0.8454, 0.1336, 0.9222], ["O", 0.8403, 0.508, 0.9117], ["O", 0.8385, 0.8283, 0.7059], ["O", 0.7179, 0.9542, 0.9226], ["O", 0.3753, 0.8289, 0.6521], ["O", 0.0667, 0.553, 0.7639], ["O", 0.2967, 0.149, 0.6596], ["O", 0.9154, 0.8055, 0.757], ["O", 0.4825, 0.7577, 0.8569], ["O", 0.4804, 0.6942, 0.9144], ["Ti", 0.6638, 0.1254, 0.7242], ["O", 0.3196, 0.4407, 0.8719], ["Ti", 0.0248, 0.9741, 0.7779], ["Ti", 0.1882, 0.3202, 0.8453], ["O", 0.1776, 0.0064, 0.9129], ["O", 0.8114, 0.6443, 0.6652], ["O", 0.3528, 0.6923, 0.7762]]}, "definitions": "The barrier for holes is the channel's valence edge less the insulator's, and that for electrons is the insulator's conduction edge less the channel's. By our own rule, the glass's valence edge passes over one filled level for every 20 anions, which in oxides usually puts it 0.2 to 0.7 eV under the highest, and with nitrogen can put it further. Its conduction edge passes over up to as many empty levels that are spread over fewer than ten atoms.", "run_times": ["r²SCAN and HSE06 on the channel's crystal (4 atoms): 11 s on 16 vCPUs (Intel Xeon).", "melt, quench and vibrations of the glass with PET-MAD, 6 runs (106 atoms): 2,119 to 2,227 s each on 4 vCPUs (AMD EPYC).", "r²SCAN relaxation of the glass in the DFT code, 6 runs (106 atoms): 169 to 763 s each on 16 vCPUs (AMD EPYC, Intel Xeon).", "levels of the glass in the DFT code, once with HSE06 and twice with dielectric-dependent PBE0, 6 runs (106 atoms): 281 to 658 s each on 16 vCPUs (AMD EPYC, Intel Xeon).", "melt and quench of the insulator on the channel with PET-MAD, 10 runs (289 atoms): 703 to 2,804 s each on 16 vCPUs (AMD EPYC, Intel Xeon).", "r²SCAN relaxation of the stack in the DFT code, 10 runs (379 atoms): 392 to 1,318 s each on 16 vCPUs (AMD EPYC, Intel Xeon)."]}